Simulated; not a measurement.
{"formula": "LiLaGe2", "space_group": "Pnma", "property": "plasma frequency and Fermi velocity", "method": {"name": "r²SCAN", "program": "The DFT code and BoltzTraP2 26.3.1", "known_error": "In our tests on 28 metals, its plasma frequencies missed the measured ones by 13% in the median and were mostly too high, most of all in the magnets Fe and FeSn, at 1.7 and 2.6 times the measured."}, "notes": ["BoltzTraP2 interpolated the bands from 743 irreducible k-points. The sums over the Fermi surface are at 300 K, without spin–orbit coupling. The plasma frequency is Drude's, unscreened. All electrons are taken to have one mean free path λ, which isn't calculated. Correlations that make electrons heavier are left out."], "caution": "The crystal's structure or ground state is in some doubt; see the notes after the results.", "structure": {"cell": {"a": 7.907, "b": 4.012, "c": 10.915}, "sites": [["Li", "4c", 0.0064, 0.25, 0.1113], ["La", "4c", 0.3613, 0.25, 0.8662], ["Ge", "4c", 0.282, 0.25, 0.5706], ["Ge", "4c", 0.3394, 0.25, 0.1815]], "relaxed_in": "r²SCAN", "starting_structure": "a measured one from the Crystallography Open Database"}, "values": {"plasma_frequency_eV": 2.01, "rms_fermi_velocity_1e5_m_per_s": 3.72, "resistivity_times_mean_free_path_1e-16_ohm_m2": 48.0, "lowest_plasma_frequency_eV": 1.54, "highest_plasma_frequency_eV": 2.63, "resistivity_times_mean_free_path_along_best_axis_1e-16_ohm_m2": 31.3, "resistivity_times_mean_free_path_along_worst_axis_1e-16_ohm_m2": 73.7}, "ground_state": {"method": "r²SCAN", "program": "dft", "energy_above_hull_meV_per_atom": 0, "magnetic_order": "none"}, "notes_on_the_results": {"notes": ["The plasma frequency is 2.63 eV along b, 1.68 along a and 1.54 along c, with a root mean square of 2.01. On their own k-mesh, these sums have 0.24 states per eV and atom at the Fermi level.", "The resistivity times λ is 31.3 × 10⁻¹⁶ Ω m² along b, 59.0 along a and 73.7 along c, with a harmonic mean of 48.0.", "The remaining notes are on the crystal's structure and ground state.", "Learned potentials relaxed some other structures of this formula and put them higher, and DFT didn't calculate them, so one may still be lower."]}, "run_times": {"this_property": ["r²SCAN single point with band energies, 7 runs (16 atoms, 144 k-points): from 15 s (bands at 46 k-points) to 53 s (bands at 743 k-points) on 16 vCPUs (AMD EPYC), summing to 3.4 min.", "BoltzTraP2, band interpolation and Boltzmann transport, 4 runs (16 atoms, 7 bands): from 2 s (46 irreducible k-points) to 3 s (743 irreducible k-points) on 4 vCPUs (AMD EPYC), summing to 11 s.", "Together these used 55 vCPU-minutes."]}}